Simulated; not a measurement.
{"formula": "BaLa2In2O7", "space_group": "P4_2/mnm", "property": "refractive index and optical absorption", "method": {"name": "r²SCAN by independent particles, moved to HSE06's gap, without excitons, local fields, phonons or spin–orbit coupling", "program": "dft", "known_error": "In our tests on 54 crystals with direct gaps over 1.2 eV, it missed the refractive index measured below the gap by 3% on average, while Abbe numbers were about a quarter too high, and absorption near the edge was often only half the measured."}, "notes": ["r²SCAN misplaces the f levels of La, so the transitions from or to them are unreliable.", "The remaining notes are on the crystal's structure and ground state.", "The gap in r²SCAN is typically 20 to 30% too narrow, by our tests."], "values": {"refractive_index_at_long_wavelengths": 2.02, "electronic_permittivity": 4.07, "refractive_index_at_589_nm": 2.06, "refractive_index_at_589_nm_by_polarisation": {"across c": 2.06, "along c": 2.07}, "birefringence_at_long_wavelengths": 0.01, "birefringence_at_589_nm": 0.01, "abbe_number": 33, "onset_of_direct_absorption_at_1_per_μm_eV": 4.61, "onset_above_band_gap_eV": 0.53, "onset_of_direct_absorption_at_10_per_μm_eV": 5.18, "direct_absorption_at_589_nm_per_μm": 0, "efficiency_of_an_ideal_solar_cell_0.5_μm_thick_by_direct_absorption_percent": 0.0}, "structure": {"cell": {"a": 5.942, "c": 20.798}, "sites": [["Ba", "4f", 0.2421, 0.2421, 0], ["La", "8j", 0.2257, 0.2257, 0.1846], ["In", "8j", 0.2424, 0.2424, 0.3989], ["O", "4e", 0, 0, 0.0914], ["O", "4e", 0, 0, 0.3679], ["O", "4g", 0.2969, 0.7031, 0], ["O", "8h", 0, 0.5, 0.1131], ["O", "8j", 0.3136, 0.3136, 0.29]], "relaxed_in": "r²SCAN", "starting_structure": "a measured one from the Crystallography Open Database"}, "ground_state": {"method": "r²SCAN", "program": "dft", "energy_above_hull_meV_per_atom": 0, "magnetic_order": "none"}, "notes_on_the_results": {"notes": ["Every transition is moved up by 0.82 eV, which makes the least direct gap 4.09 eV, as in HSE06. That is also its band gap.", "The transition across r²SCAN's least direct gap, at Γ, is forbidden or nearly so: its Kane energy 2|p|²/m is under 0.01 eV. The first transition at that point whose mean Kane energy is 1 eV or more lies 0.51 eV higher.", "Direct absorption that is under 1 per μm, but can still matter in a thick piece, begins at the least direct gap of 4.09 eV.", "Some polarisation reaches 1 per μm at 4.59 eV, and at 4.72 eV all of them do, a spread of 0.12 eV. By axis, it is first reached at 4.59 eV across c and 4.72 eV along c.", "Up to 11 eV, the mean ε₂, smoothed by 0.1 eV, has a peak of 5.8 at 7.7 eV.", "The onsets share the error of HSE06's gap. In our tests on crystals other than halides to which it gave 4 to 6 eV, HSE06 missed 14 measured band gaps by 0.4 eV on average, nearly always too narrow, and 28 edges of absorption by as much, either way."]}, "run_times": {"this_property": ["HSE06 single point with band energies (48 atoms, 16 k-points, bands at 4 k-points): 40 s on 32 vCPUs (AMD EPYC).", "r²SCAN single point with independent-particle optics, 2 runs (48 atoms, 32 k-points): 38 s (1 k-point for the optics, 193 empty bands) and 13 min (268 empty bands, k·p interpolation between the k-points) on 16 vCPUs (AMD EPYC).", "Together these used 4.1 vCPU-hours."]}}